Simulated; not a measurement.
{"material": "amorphous SiO₂/largely crystalline HfO₂ with an oxide layer of 75% Sn and 25% Ce", "family": "dipole layers between amorphous silica and largely crystalline hafnia", "design": {"dopant": "Sn", "codopant": "Ce", "share": 25}, "added_cations_1e14_per_cm2": {"Ce": 1.81, "Sn": 5.44}, "method": "Learned potentials made this structure. NEP89 quenched the two films, and PET-MAD relaxed them, and then, with every mass set to 25 u, melted the middle of the stack at 5000 K, held it at 3200 K for 4.5 ps, cooled it to 1400 K in 9 ps and then to 100 K, and relaxed it. r²SCAN at 500 eV (PAW, Γ point, dipole correction) then relaxed it for up to 12 steps, towards 0.12 eV/Å. Atoms tagged 0 stayed where the potentials put them, and those tagged 2 moved as one body. The undoped stacks' and crystalline oxides' values were calculated beforehand in the DFT code, with the same PAW files. A threshold shift is the vacuum step of a blank, which is the same stack with a layer of HfO₂, less this stack's.", "check_against_measurements": "This method missed its check: for six elements, differences between mean shifts were 0.32 V off, where 0.25 was allowed and predicting no change gives 0.44. That supports a large change's direction, and not its size. The other quantities are unchecked. No measured shift was compared for Ce. No measured shift was compared for Sn.", "limits": "There is no silicon channel, gate metal or fixed charge, and the layer was put at the interface by hand. The potentials have no explicit long-range electrostatics. PET-MAD's energies favour large dipoles more than r²SCAN's do, so it probably exaggerates differences between layers. The slab's free faces can set its gap. The melt's height is fixed by an assumed volume for each oxide, which the added thickness mostly repeats.", "note": "This is one small glass. Its step scatters from glass to glass by 0.6 to 1.2 V, depending on the layer, so only the mean of many is a prediction. A state's shares are as the DFT code divides it among the atoms, and another division would give other shares.", "zero_of_the_shifts": "The blank only adds HfO₂ to HfO₂, which should shift nothing, yet its vacuum step lies 0.26 ± 0.05 V from that of the stack with no layer, for an unknown cause. So the zero of these shifts is unsure by about that much, and those from the blank were mostly more negative than the measured ones. This layer's mean shift is negative from the blank and positive from the stack with no layer, so the calculation doesn't show which way it moves a threshold.", "threshold_shift_of_all_cells_V": {"mean": -0.17, "standard_error": 0.061, "cells": 120, "mean_from_the_stack_with_no_layer": 0.108}, "r2SCAN": {"vacuum_step_hafnia_less_silica_eV": -1.134, "slab_gap_eV": 1.567, "highest_filled_state_shares": {"O": 0.95, "Si": 0.01, "Hf": 0.01, "Ce": 0.0, "Sn": 0.02}, "lowest_empty_state_shares": {"O": 0.06, "Si": 0.0, "Hf": 0.0, "Ce": 0.93, "Sn": 0.0}, "threshold_shift_V": -0.489, "largest_force_left_eV_per_angstrom": 0.102, "dopants": {"Ce": {"effective_coordination_number": 5.85, "oxygen_bond_angstrom": 2.269, "share_of_its_oxygens_on_Si": 0.29, "share_of_its_oxygens_on_Hf": 0.64}, "Sn": {"effective_coordination_number": 4.82, "oxygen_bond_angstrom": 2.019, "share_of_its_oxygens_on_Si": 0.59, "share_of_its_oxygens_on_Hf": 0.38}}, "Si_O_Si_bridges": 39, "oxygens_on_one_Si": 17, "O_O_bonds": 0}, "structure_from_the_learned_potentials": {"cell_angstrom": [10.5, 10.5, 29.0], "elements": "O Si O Si O O O Si Si Si Si O O O O O O O Si O O O O O O O O Si Si O O O Si Si Si Si O O O O O Si O Si Si O O Si O O O Si Si Si O O Si O O O O O O O O O O Si Si O O Si O O O O Hf O Hf O Hf O O O O O O O Hf O O O O Hf O Hf Hf Hf Hf Hf O O O O O O O O Hf Hf O O O O O O O O Hf Hf O O Hf O Hf O O Hf O Hf O Hf O O Hf O Hf O Hf Hf O Hf O O O O Ce Sn Ce Sn O O Sn O O Sn O O Sn O O O O O O Sn O O", "tags": "111000110111011110001100110111010010110011110001111000000001000001000001122112111111121221121221221122221211112111222112122222222112112122121122111111111111111111111111", "positions_angstrom": [[5.989, 6.09, 13.922], [0.95, 0.598, 11.832], [6.509, 2.678, 9.57], [8.991, 2.382, 6.179], [5.299, 9.043, 7.078], [9.316, 6.219, 5.093], [2.036, 7.295, 13.251], [9.64, 8.696, 11.179], [4.609, 7.704, 7.661], [0.868, 5.343, 9.993], [5.266, 2.232, 10.775], [10.012, 10.202, 11.78], [9.418, 9.768, 7.44], [8.324, 3.642, 11.512], [7.23, 5.296, 9.721], [1.986, 6.588, 10.018], [4.152, 5.216, 9.503], [3.86, 3.095, 7.966], [1.38, 1.75, 6.538], [6.755, 5.609, 5.085], [0.462, 2.083, 12.14], [4.383, 7.733, 9.265], [10.026, 8.776, 5.092], [5.055, 3.831, 5.826], [5.624, 3.686, 11.465], [8.448, 1.05, 10.034], [8.08, 2.36, 7.533], [3.631, 6.62, 10.214], [6.795, 6.786, 15.133], [0.655, 4.856, 11.489], [10.437, 7.407, 7.291], [5.894, 0.946, 11.486], [5.292, 5.45, 5.759], [2.692, 6.386, 6.11], [2.759, 1.074, 9.296], [8.342, 5.941, 8.719], [4.218, 6.701, 11.678], [9.875, 5.648, 9.338], [0.071, 2.704, 6.451], [8.96, 0.892, 5.474], [1.733, 4.143, 9.272], [7.228, 9.863, 15.06], [9.26, 3.314, 14.381], [0.461, 6.989, 13.319], [9.948, 10.167, 5.942], [8.339, 5.241, 7.278], [8.464, 3.611, 5.26], [7.534, 1.53, 8.812], [10.178, 7.4, 11.939], [8.379, 6.573, 15.559], [3.763, 2.043, 10.257], [4.161, 2.634, 6.444], [5.199, 0.071, 7.593], [8.218, 5.172, 5.659], [0.951, 0.298, 5.94], [2.693, 2.35, 5.772], [10.4, 7.28, 5.66], [2.547, 5.174, 7.203], [3.906, 0.121, 8.571], [10.286, 8.687, 9.693], [8.208, 7.57, 8.559], [5.4, 6.366, 7.126], [3.919, 6.022, 5.076], [6.625, 0.3, 8.301], [1.715, 1.569, 8.101], [1.753, 0.456, 10.396], [4.995, 1.237, 6.467], [9.597, 8.398, 8.29], [3.162, 4.442, 8.531], [3.12, 7.67, 7.004], [1.366, 6.71, 5.258], [7.037, 4.017, 10.684], [5.363, 2.812, 20.256], [1.811, 9.812, 23.92], [1.812, 6.314, 23.924], [7.902, 7.872, 18.152], [3.911, 4.625, 19.826], [1.809, 2.812, 23.921], [2.151, 9.302, 14.584], [0.121, 6.38, 20.186], [3.949, 1.072, 19.8], [2.81, 6.296, 20.035], [2.828, 2.88, 19.755], [5.31, 9.876, 20.22], [6.671, 8.373, 14.8], [4.216, 4.565, 21.911], [7.622, 0.155, 13.707], [9.466, 4.57, 21.91], [2.962, 8.063, 23.496], [8.058, 2.864, 20.129], [2.803, 9.899, 19.91], [9.469, 8.062, 21.911], [1.794, 10.308, 12.918], [2.958, 1.063, 23.493], [6.737, 1.065, 22.107], [1.353, 6.388, 18.468], [0.376, 9.812, 22.391], [5.627, 6.314, 22.395], [3.94, 8.11, 19.783], [9.188, 8.045, 19.835], [9.462, 1.069, 21.908], [1.491, 4.565, 22.106], [9.502, 9.816, 23.859], [9.5, 2.817, 23.86], [8.074, 6.263, 20.062], [9.504, 6.314, 23.866], [10.441, 8.176, 18.249], [1.042, 9.438, 16.354], [1.361, 9.819, 18.386], [9.228, 4.553, 19.816], [6.741, 4.566, 22.105], [0.152, 1.051, 18.314], [2.735, 1.055, 17.913], [5.325, 4.584, 18.35], [4.212, 1.064, 21.91], [7.063, 6.314, 23.924], [4.253, 9.815, 23.868], [7.865, 1.264, 18.234], [6.673, 2.863, 18.656], [8.208, 1.065, 23.492], [2.529, 8.053, 18.251], [4.253, 6.312, 23.864], [8.212, 8.063, 23.495], [1.496, 8.064, 22.105], [2.958, 4.562, 23.495], [7.06, 2.816, 23.922], [6.743, 8.063, 22.106], [5.623, 2.815, 22.394], [7.062, 9.813, 23.921], [9.258, 1.084, 19.798], [5.269, 1.183, 18.239], [5.624, 9.813, 22.395], [0.099, 2.787, 20.212], [6.095, 0.119, 15.994], [0.373, 2.815, 22.391], [2.822, 4.884, 17.874], [8.21, 4.565, 23.494], [1.487, 1.064, 22.104], [1.292, 2.729, 18.321], [0.375, 6.315, 22.395], [5.362, 6.299, 20.255], [6.616, 6.318, 18.584], [4.218, 8.07, 21.913], [4.25, 2.814, 23.863], [10.495, 5.522, 13.84], [3.112, 0.481, 15.108], [9.966, 4.51, 15.942], [4.023, 6.694, 13.635], [6.741, 9.796, 18.235], [4.342, 4.826, 16.45], [5.337, 8.007, 18.346], [0.043, 8.231, 14.324], [10.027, 3.766, 12.633], [7.882, 4.505, 18.136], [0.961, 3.135, 16.407], [9.832, 8.124, 16.198], [5.969, 6.173, 16.475], [0.169, 4.542, 18.385], [4.319, 1.171, 16.377], [0.124, 9.793, 20.218], [0.467, 6.409, 16.544], [8.021, 8.824, 11.235], [3.345, 5.261, 14.85], [8.464, 9.648, 16.143], [3.856, 8.328, 14.715], [7.738, 0.203, 11.747], [5.073, 2.989, 16.292], [8.119, 9.81, 19.934]]}, "structure_after_r2SCAN": {"cell_angstrom": [10.5, 10.5, 29.0], "elements": "O Si O Si O O O Si Si Si Si O O O O O O O Si O O O O O O O O Si Si O O O Si Si Si Si O O O O O Si O Si Si O O Si O O O Si Si Si O O Si O O O O O O O O O O Si Si O O Si O O O O Hf O Hf O Hf O O O O O O O Hf O O O O Hf O Hf Hf Hf Hf Hf O O O O O O O O Hf Hf O O O O O O O O Hf Hf O O Hf O Hf O O Hf O Hf O Hf O O Hf O Hf O Hf Hf O Hf O O O O Ce Sn Ce Sn O O Sn O O Sn O O Sn O O O O O O Sn O O", "tags": "111000110111011110001100110111010010110011110001111000000001000001000001122112111111121221121221221122221211112111222112122222222112112122121122111111111111111111111111", "positions_angstrom": [[6.064, 6.365, 13.858], [0.95, 0.692, 11.83], [6.511, 2.691, 9.561], [8.991, 2.382, 6.179], [5.299, 9.043, 7.078], [9.316, 6.219, 5.093], [2.083, 7.455, 13.244], [9.652, 8.764, 11.183], [4.609, 7.704, 7.661], [0.87, 5.354, 9.984], [5.268, 2.249, 10.776], [10.038, 10.27, 11.765], [9.418, 9.768, 7.44], [8.326, 3.671, 11.513], [7.22, 5.302, 9.711], [1.983, 6.599, 9.995], [4.148, 5.226, 9.498], [3.86, 3.095, 7.966], [1.38, 1.75, 6.538], [6.755, 5.609, 5.085], [0.424, 2.16, 12.168], [4.386, 7.743, 9.258], [10.026, 8.776, 5.092], [5.055, 3.831, 5.826], [5.633, 3.697, 11.466], [8.474, 1.092, 10.008], [8.08, 2.36, 7.533], [3.626, 6.635, 10.199], [6.854, 7.06, 15.08], [0.66, 4.895, 11.49], [10.437, 7.407, 7.291], [5.908, 0.952, 11.452], [5.292, 5.45, 5.759], [2.692, 6.386, 6.11], [2.766, 1.09, 9.292], [8.342, 5.941, 8.719], [4.213, 6.73, 11.659], [9.874, 5.649, 9.336], [0.071, 2.704, 6.451], [8.96, 0.892, 5.474], [1.734, 4.146, 9.276], [7.302, 10.13, 15.033], [9.232, 3.525, 14.398], [0.509, 7.15, 13.338], [9.948, 10.167, 5.942], [8.339, 5.241, 7.278], [8.464, 3.611, 5.26], [7.528, 1.537, 8.803], [10.208, 7.487, 11.953], [8.433, 6.849, 15.517], [3.773, 2.06, 10.248], [4.161, 2.634, 6.444], [5.199, 0.071, 7.593], [8.218, 5.172, 5.659], [0.951, 0.298, 5.94], [2.693, 2.35, 5.772], [10.4, 7.28, 5.66], [2.547, 5.174, 7.203], [3.906, 0.121, 8.571], [10.278, 8.708, 9.69], [8.208, 7.57, 8.559], [5.4, 6.366, 7.126], [3.919, 6.022, 5.076], [6.625, 0.3, 8.301], [1.715, 1.569, 8.101], [1.739, 0.525, 10.396], [4.995, 1.237, 6.467], [9.597, 8.398, 8.29], [3.162, 4.442, 8.531], [3.12, 7.67, 7.004], [1.366, 6.71, 5.258], [7.037, 4.027, 10.677], [5.466, 3.107, 20.213], [1.903, 10.121, 23.873], [1.904, 6.623, 23.877], [7.985, 8.156, 18.1], [4.008, 4.924, 19.787], [1.902, 3.12, 23.874], [2.231, 9.489, 14.58], [0.208, 6.691, 20.138], [4.047, 1.368, 19.758], [2.897, 6.582, 19.992], [2.93, 3.177, 19.703], [5.406, 10.184, 20.164], [6.719, 8.652, 14.777], [4.308, 4.873, 21.864], [7.717, 0.404, 13.676], [9.558, 4.879, 21.862], [3.054, 8.372, 23.449], [8.154, 3.163, 20.095], [2.893, 10.208, 19.851], [9.562, 8.371, 21.864], [1.84, 10.452, 12.911], [3.051, 1.371, 23.446], [6.829, 1.374, 22.06], [1.437, 6.675, 18.421], [0.468, 10.121, 22.344], [5.719, 6.623, 22.348], [4.019, 8.407, 19.739], [9.263, 8.341, 19.795], [9.555, 1.378, 21.861], [1.583, 4.873, 22.059], [9.595, 10.125, 23.812], [9.593, 3.126, 23.813], [8.153, 6.555, 20.013], [9.596, 6.623, 23.819], [10.508, 8.482, 18.204], [1.109, 9.689, 16.313], [1.438, 10.116, 18.339], [9.318, 4.852, 19.778], [6.833, 4.874, 22.058], [0.246, 1.353, 18.272], [2.83, 1.352, 17.846], [5.413, 4.85, 18.289], [4.305, 1.372, 21.863], [7.156, 6.622, 23.876], [4.346, 10.124, 23.821], [7.966, 1.563, 18.192], [6.783, 3.148, 18.623], [8.3, 1.373, 23.445], [2.605, 8.345, 18.224], [4.346, 6.62, 23.817], [8.305, 8.372, 23.448], [1.588, 8.372, 22.058], [3.051, 4.87, 23.448], [7.152, 3.125, 23.875], [6.836, 8.371, 22.059], [5.715, 3.124, 22.347], [7.154, 10.122, 23.874], [9.351, 1.379, 19.753], [5.359, 1.488, 18.184], [5.716, 10.122, 22.348], [0.196, 3.086, 20.167], [6.185, 0.416, 15.953], [0.466, 3.123, 22.344], [2.911, 5.173, 17.826], [8.303, 4.873, 23.447], [1.58, 1.372, 22.057], [1.388, 3.031, 18.281], [0.468, 6.624, 22.348], [5.455, 6.581, 20.198], [6.704, 6.611, 18.526], [4.31, 8.378, 21.866], [4.342, 3.122, 23.816], [10.554, 5.675, 13.848], [3.252, 0.646, 15.067], [9.977, 4.773, 15.942], [4.07, 6.866, 13.606], [6.822, 10.086, 18.182], [4.43, 5.078, 16.416], [5.415, 8.299, 18.303], [0.099, 8.426, 14.303], [10.022, 3.862, 12.653], [7.981, 4.793, 18.086], [1.014, 3.43, 16.372], [9.886, 8.381, 16.172], [6.033, 6.446, 16.421], [0.262, 4.833, 18.356], [4.4, 1.44, 16.331], [0.218, 10.091, 20.169], [0.537, 6.692, 16.518], [8.033, 8.9, 11.258], [3.454, 5.404, 14.791], [8.536, 9.91, 16.107], [3.912, 8.467, 14.726], [7.78, 0.294, 11.729], [5.136, 3.248, 16.187], [8.21, 10.107, 19.879]]}, "run_times": ["melt and quench of 2 cells with the learned potential PET-MAD, 64 runs (168 atoms): 2,030 to 7,468 s each on 4 vCPUs (AMD EPYC, Intel Xeon).", "r²SCAN relaxation, 128 runs (168 atoms): 374 to 7,427 s each on 16 vCPUs (AMD EPYC, Intel Xeon).", "HSE06 single point, 3 runs (168 atoms): 549 to 1,929 s each on 16 vCPUs (AMD EPYC, Intel Xeon)."]}